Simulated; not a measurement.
{"formula": "RuSeS", "space_group": "Fdd2", "property": "refractive index and optical absorption", "method": {"name": "r²SCAN by independent particles, moved to HSE06's gap, without excitons, local fields, phonons or spin–orbit coupling", "program": "dft", "known_error": "In our tests on 54 crystals with direct gaps over 1.2 eV, it missed the refractive index measured below the gap by 3% on average, while Abbe numbers were about a quarter too high, and absorption near the edge was often only half the measured."}, "notes": ["The onsets share the error of HSE06's gap. In our tests on 13 compounds of Ru, Rh or Os without moments, to which it gave under 2.3 eV, HSE06's gap was always wider than the measured one, by 0.35 eV on average.", "Coordinates of k are in the reciprocal axes of the conventional cell."], "caution": "Some of these results are doubtful; see the notes after them.", "values": {"refractive_index_at_long_wavelengths": 3.74, "electronic_permittivity": 14.0, "refractive_index_at_589_nm": 4.7, "refractive_index_at_589_nm_by_polarisation": {"along a": 5.16, "along b": 4.55, "along c": 4.35}, "birefringence_at_long_wavelengths": 0.297, "birefringence_at_589_nm": 0.808, "abbe_number": null, "onset_of_direct_absorption_at_1_per_μm_eV": 2.06, "onset_above_band_gap_eV": 0.63, "onset_of_direct_absorption_at_10_per_μm_eV": 2.29, "direct_absorption_at_589_nm_per_μm": 2.2, "efficiency_of_an_ideal_solar_cell_0.5_μm_thick_by_direct_absorption_percent": 13.8}, "structure": {"cell": {"a": 9.493, "b": 11.652, "c": 7.342}, "sites": [["Ru", "16b", 0.0038, 0.244, 0], ["Se", "16b", 0.1021, 0.0652, 0.5001], ["S", "16b", 0.1026, 0.0585, 0.9997]], "relaxed_in": "r²SCAN", "starting_structure": "a calculated one from the Alexandria database"}, "ground_state": {"method": "r²SCAN", "program": "dft", "energy_above_hull_meV_per_atom": 64, "magnetic_order": "none"}, "notes_on_the_results": {"notes": ["Every transition is moved up by 0.69 eV, which makes the least direct gap 1.93 eV, as in HSE06. The band gap in HSE06 is 1.43 eV, and without phonons nothing is absorbed between the two.", "The transition across r²SCAN's least direct gap, at a point near k = (0.87, 0.07, 0.02), is forbidden or nearly so: its Kane energy 2|p|²/m is under 0.01 eV. The first transition at that point whose mean Kane energy is 1 eV or more lies 1.18 eV higher.", "Some polarisation reaches 1 per μm at 2.03 eV, and at 2.18 eV all of them do, a spread of 0.15 eV. By axis, it is first reached at 2.03 eV along a, 2.18 eV along b and 2.14 eV along c.", "Up to 9 eV, the mean ε₂, smoothed by 0.1 eV, has peaks of 23 at 3.4 eV and 22 at 4.2 eV.", "Light of 589 nm lies above the direct gap, so the index there is the real part of a complex one, which we haven't tested and which can change fast with the wavelength. The mean index rises by 0.4666 from 656 to 486 nm, for an Abbe number of 7.9, which doesn't count, since the crystal absorbs at or near those wavelengths.", "Sunlight (AM1.5G) offers 31.6 mA/cm² above the band gap of 1.43 eV, of which a film 500 nm thick on a mirror, with no reflection at its front, absorbs 13.5 by direct transitions. With only the radiative loss of a perfect absorber with that gap, a film's efficiency would be 13.8%. With so indirect a gap a real film also absorbs with a phonon's help, as silicon does, and could be far more efficient.", "The remaining notes are on the crystal's structure and ground state.", "Another structure of this formula, one from the Materials Project in space group P2_13, lies 45 meV per atom below the crystal.", "At its size, the gap in r²SCAN is typically 20 to 40% too narrow, by our tests, and can be under half the real one."]}, "run_times": {"this_property": ["HSE06 single point with band energies (12 atoms, 105 k-points, bands at 8 k-points): 44 s on 16 vCPUs (AMD EPYC).", "r²SCAN single point with independent-particle optics (12 atoms, 189 k-points, 138 bands, k·p interpolation between the k-points): 95 s on 4 vCPUs (AMD EPYC).", "r²SCAN single point with independent-particle optics (12 atoms, 189 k-points, 1 k-point for the optics, 37 empty bands): 37 s on 4 vCPUs (AMD EPYC).", "Together these used 21 vCPU-minutes."]}}